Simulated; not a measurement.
{"formula": "Rb2LiCaBr5", "space_group": "Cmc2_1", "property": "relaxed structure and formation energy", "method": {"name": "r²SCAN+rVV10", "program": "dft"}, "notes": ["A learned potential took the relaxation's first steps, and DFT finished it. No distortion of lower symmetry was looked for, except any that an order of spins or orbitals brings, so the crystal may be unstable against one.", "The hull is built from a list of measured and predicted phases of these elements, in the same method. Most of those were relaxed by a learned potential and then loosely by DFT, which in a few left the potential's cell as it was.", "A label such as Rb1 counts that element's sites, in the structure's order.", "The formation energy is relative to bcc Rb, bcc Li, fcc Ca and solid Br₂.", "Our list of phases has no other structure of this formula, so none was compared.", "The gap of a halide in r²SCAN+rVV10 is typically 25 to 35% too narrow, by our tests."], "values": {"formation_energy_eV_per_atom": -2.055, "energy_above_hull_meV_per_atom": 9, "cohesive_energy_eV_per_atom": 3.49, "band_gap_eV": 4.94, "gap_is_direct": true, "least_direct_gap_eV": 4.94, "density_g_per_cm3": 3.53, "volume_Å3_per_atom": 32.26, "magnetic_order": "none", "dimensions_of_bonding": 3, "is_polar": true, "nearest_neighbours_Å": {"Li–Br": 2.43, "Ca–Br": 2.82, "Rb–Br": 3.31}, "neighbours": {"Rb1": "8 Br at 3.33 to 3.77 Å", "Rb2": "8 Br (7 at 3.31 to 3.63 and 1 at 4.12 Å) [1 more Br at 4.63 Å]", "Li": "4 Br (1 at 2.43, 2 at 2.54 and 1 at 2.75 Å) [LiBr₄, with angles of 97, 99, 117 and 119°]", "Ca": "6 Br at 2.82 to 2.95 Å [CaBr₆ octahedron, angles 83 to 97°]", "Br1": "2 Li at 2.54 Å (119° apart), 1 Ca at 2.89 Å and 2 Rb at 3.76 and 4.12 Å", "Br2": "2 Ca at 2.92 Å (97° apart) and 3 Rb (2 at 3.47 and 1 at 3.49 Å)", "Br3": "1 Li at 2.75 Å, 2 Ca at 2.95 Å and 3 Rb (1 at 3.63 and 2 at 3.77 Å)", "Br4": "1 Ca at 2.82 Å and 4 Rb at 3.41 Å", "Br5": "1 Li at 2.43 Å and 4 Rb (2 at 3.31 and 2 at 3.33 Å)"}, "shortest_distances_of_other_pairs_Å": {"Li–Ca": 3.8}, "lowest_mixture_of_other_formulas": [{"formula": "Rb4CaBr6", "space_group": "R-3c", "share_of_atoms": 0.407, "formation_energy_eV_per_atom": -2.101, "structure_is_from": "Alexandria"}, {"formula": "RbCaBr3", "space_group": "Cmcm", "share_of_atoms": 0.37, "formation_energy_eV_per_atom": -2.219, "structure_is_by_analogy": true}, {"formula": "LiBr", "space_group": "Fm-3m", "share_of_atoms": 0.222, "formation_energy_eV_per_atom": -1.736, "structure_is_from": "the Materials Project"}], "energy_above_that_mixture_meV_per_atom": 9}, "structure": {"cell": {"a": 4.388, "b": 19.257, "c": 13.742}, "sites": [["Rb", "4a", 0, 0.108, 0], ["Rb", "4a", 0, 0.1282, 0.3687], ["Li", "4a", 0, 0.4468, 0.2434], ["Ca", "4a", 0, 0.2048, 0.6657], ["Br", "4a", 0, 0.055, 0.6501], ["Br", "4a", 0, 0.2883, 0.0258], ["Br", "4a", 0, 0.3117, 0.3071], ["Br", "4a", 0, 0.3509, 0.6813], ["Br", "4a", 0, 0.5017, 0.4023]], "relaxed_in": "r²SCAN+rVV10", "before_relaxation": {"source": "a calculated one from the Alexandria database", "space_group": "Cmc2_1", "cell": {"a": 4.432, "b": 19.992, "c": 14.393}, "sites": [["Rb", "4a", 0, 0.106, 0], ["Rb", "4a", 0, 0.1274, 0.3581], ["Li", "4a", 0, 0.4371, 0.2386], ["Ca", "4a", 0, 0.2061, 0.6542], ["Br", "4a", 0, 0.06, 0.6467], ["Br", "4a", 0, 0.2875, 0.018], ["Br", "4a", 0, 0.3093, 0.2906], ["Br", "4a", 0, 0.348, 0.6735], ["Br", "4a", 0, 0.4979, 0.3889]]}}, "notes_on_the_results": {"notes": ["Through its 4 Br, Li shares edges with 2 Ca, and corners with 2 Li (Li–Br–Li 119°). Through its 6 Br, Ca shares edges with 2 Li and 2 Ca. That count leaves out Rb.", "No moments survive from a start with parallel spins.", "The band gap is direct, at the zone-boundary point k = (0, 1, 0). The valence bands are as high at Γ, to within 0.01 eV. Here k is in the reciprocal axes of the conventional cell."], "on_the_method": {"known_error": "On compounds with a large volume per atom in our tests, it missed measured formation enthalpies by 0.06 eV per atom and volumes by 1.7% on average. Its competing phases and elements may have used any of our builds. Put on one zero, their energies agreed within 0.13 meV per atom in nine of ten, but about one magnetic run in fifty ended in another state."}}, "run_times": {"relaxation_and_ground_state": ["The learned potential PET-MAD, first guess at the structure, which DFT may not use (18 atoms): 13 s on 4 vCPUs (AMD EPYC).", "r²SCAN+rVV10 single point (18 atoms, 20 k-points, spin-polarised): 51 s on 4 vCPUs (Intel Xeon).", "r²SCAN+rVV10 single point (18 atoms, 80 k-points): 11 s on 16 vCPUs (AMD EPYC).", "r²SCAN+rVV10 relaxation (18 atoms, 20 k-points, 6 steps): 14 s on 16 vCPUs (Intel Xeon).", "r²SCAN+rVV10 single point with band energies, 2 runs (18 atoms, 20 k-points): 5 s (bands at 11 k-points) and 12 s (bands at 54 k-points) on 16 vCPUs (AMD EPYC).", "Together these used 15 vCPU-minutes."]}}